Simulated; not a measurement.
{"formula": "CuTeSe2", "space_group": "Cm", "property": "relaxed structure and formation energy", "method": {"name": "r²SCAN+rVV10", "program": "dft", "known_error": "On crystals of molecules or chains in our tests, it missed measured formation enthalpies by 0.07 eV per atom and volumes by 3% on average. Its competing phases and elements may have used any of our builds. Put on one zero, their energies agreed within 0.13 meV per atom in nine of ten, but about one magnetic run in fifty ended in another state."}, "notes": ["A learned potential took the relaxation's first steps, and DFT finished it. No distortion of lower symmetry was looked for, except any that an order of spins or orbitals brings, so the crystal may be unstable against one.", "The values with spin–orbit coupling rest on a further run, with no atom moved. All the others leave it out.", "The hull is built from a list of measured and predicted phases of these elements, in the same method. Most of those were relaxed by a learned potential and then loosely by DFT, which in a few left the potential's cell as it was.", "In our tests the cohesive energies of 22 transition metals missed by 0.4 eV per atom on average, and a compound carries its elements' errors in proportion.", "The states at the Fermi level are averaged over about 0.1 eV.", "A label such as Se1 counts that element's sites, in the structure's order.", "The formation energy is relative to fcc Cu, trigonal Te and trigonal Se.", "Our list of phases has no other structure of this formula, so none was compared."], "structure": {"cell": {"a": 13.27, "b": 3.492, "c": 4.345, "beta": 108.41}, "sites": [["Cu", "2a", 0, 0, 0], ["Te", "2a", 0.2458, 0, 0.6141], ["Se", "2a", 0.4008, 0, 0.1448], ["Se", "2a", 0.5958, 0, 0.8597]], "relaxed_in": "r²SCAN+rVV10", "before_relaxation": {"source": "a calculated one from the Alexandria database", "space_group": "Cm", "cell": {"a": 13.373, "b": 3.54, "c": 4.46, "beta": 107.87}, "sites": [["Cu", "2a", 0, 0, 0], ["Te", "2a", 0.2452, 0, 0.6322], ["Se", "2a", 0.4015, 0, 0.1457], ["Se", "2a", 0.5971, 0, 0.8613]]}}, "values": {"formation_energy_eV_per_atom": 0.008, "energy_above_hull_meV_per_atom": 119, "cohesive_energy_eV_per_atom": 3.0, "band_gap_eV": 0.0, "states_at_fermi_level_per_eV_per_atom": 0.23, "unenhanced_sommerfeld_coefficient_mJ_per_K2_per_mol_of_atoms": 0.54, "density_g_per_cm3": 6.07, "volume_Å3_per_atom": 23.88, "magnetic_order": "none", "formation_energy_with_spin_orbit_eV_per_atom": 0.007, "band_gap_with_spin_orbit_eV": 0.0, "states_at_fermi_level_with_spin_orbit_per_eV_per_atom": 0.24, "dimensions_of_bonding": 1, "is_polar": true, "nearest_neighbours_Å": {"Cu–Se": 2.35, "Te–Se": 2.56}, "neighbours": {"Cu": "4 Se (2 at 2.35 and 2 at 2.39 Å), 2 Cu at 3.49 Å and 1 Te at 3.50 Å [CuSe₄ square, angles 85 to 96°; 2 more Te at 3.70 Å]", "Te": "1 Se at 2.56 Å and 1 Cu at 3.50 Å (Se–Te–Cu 168°)", "Se1": "2 Cu at 2.39 Å and 1 Te at 2.56 Å", "Se2": "2 Cu at 2.35 Å (96° apart)"}, "lowest_mixture_of_other_formulas": [{"formula": "CuSe2", "space_group": "Pnnm", "share_of_atoms": 0.75, "formation_energy_eV_per_atom": -0.147, "structure_is_from": "the Materials Project"}, {"formula": "Te", "share_of_atoms": 0.25}], "energy_above_that_mixture_meV_per_atom": 119}, "notes_on_the_results": {"notes": ["Through its 4 Se, Cu shares edges with 2 Cu. That count leaves out Te.", "The strongest bonds, judged by their lengths, form chains, and the shortest contact between those is Te–Se at 3.08 Å.", "No lower state came from starting with parallel spins."]}, "run_times": {"relaxation_and_ground_state": ["The learned potential PET-MAD, first guess at the structure, which DFT may not use (4 atoms): 16 s on 4 vCPUs (AMD EPYC).", "r²SCAN+rVV10 single point, 4 runs (4 atoms): from 14 s (96 k-points, spin-polarised) to 30 s (320 k-points, spin-polarised, light settings) on 4 vCPUs (Intel Xeon), summing to 86 s.", "r²SCAN+rVV10 relaxation, 2 runs (4 atoms): 16 s (405 k-points, 10 steps) and 67 s (2,304 k-points, 9 steps) on 16 vCPUs (Intel Xeon).", "r²SCAN+rVV10 single point with band energies (4 atoms, 480 k-points, bands at 594 k-points): 12 s on 16 vCPUs (Intel Xeon).", "r²SCAN+rVV10 single point with density of states (4 atoms, 1,764 k-points): 22 s on 16 vCPUs (Intel Xeon).", "r²SCAN+rVV10+SOC single point with density of states (4 atoms, 1,764 k-points): 2.1 min on 16 vCPUs (Intel Xeon).", "Together these used 72 vCPU-minutes."]}}